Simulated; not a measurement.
{"formula": "Mg6In5Bi", "space_group": "Immm", "property": "orbital make-up of the electronic states", "method": {"name": "r²SCAN, with Löwdin's projections of the states", "program": "our DFT code", "known_error": "In our tests on 61 crystals, our DFT code and VASP agreed within 0.05 eV on a centre and 1 point on a share nine times in ten, but another choice of orbitals often changes a share by 10 to 60% of itself, and typically moves a centre by 0.1 eV, or by 0.3 for an early metal's d and 0.7 for a metal's p."}, "notes": ["Our DFT code projects the states on free atoms' orbitals, made orthogonal by Löwdin's method, and our own script averages over energy, so counts and shares are approximate.", "A shell's centre is the mean energy of the middle 80% of its filled states, over all its element's atoms, and its marks are the means around their 10% and 90% points. Its count includes its share of the bonds, so a formally empty shell has one too.", "Energies are from the Fermi level, and states are counted down to −17 eV. A shell may have gaps between its marks, so its centre is a mean and needn't be a level. Weight in a distant band can pull a mark far out, and the centre too.", "Densities of states are of both spins, and are converged to about 5%, except beside narrow peaks and in dips. Those at the Fermi level are averaged over about 0.1 eV, so beside a steep edge they take in its tail.", "The rest of the states lies in shells that aren't named, such as most elements' outer s, or in no orbital, as between the atoms. Most metals' empty p shells aren't projected on, so their neighbours' counts and shares take in part of that weight.", "These states are calculated without spin–orbit coupling, which would split Bi 6p and In 5p."], "values": {"filled_shells": {"In 5s": {"electrons_per_atom": 1.5, "centre_eV": -5.36, "lower_mark_eV": -8.3, "upper_mark_eV": -1.4}, "In 5p": {"electrons_per_atom": 2.7, "centre_eV": -2.98, "lower_mark_eV": -6.8, "upper_mark_eV": -0.6}, "Bi 6s": {"electrons_per_atom": 1.9, "centre_eV": -11.18, "lower_mark_eV": -12.0, "upper_mark_eV": -4.6}, "Bi 6p": {"electrons_per_atom": 3.9, "centre_eV": -3.26, "lower_mark_eV": -6.1, "upper_mark_eV": -0.9}}, "states_at_the_fermi_level_per_eV_per_atom": 0.36, "mean_states_per_eV_per_atom_in_ranges_from_the_fermi_level": {"−1.5 to 0 eV": 0.37, "−0.3 to 0 eV": 0.37, "0 to 0.3 eV": 0.37, "0 to 1.5 eV": 0.4}, "shares_at_the_fermi_level_percent": {"In 5p": 48, "In 5s": 12, "Bi 6p": 9, "Bi 6s": 1, "the rest": 30}, "states_at_the_fermi_level_per_eV_per_atom_of_its_element": {"In 5s": 0.11, "In 5p": 0.41, "Bi 6s": 0.035, "Bi 6p": 0.4}}, "structure": {"cell": {"a": 4.618, "b": 8.697, "c": 14.021}, "sites": [["Mg", "4g", 0, 0.246, 0], ["Mg", "8l", 0, 0.25, 0.3322], ["In", "2b", 0, 0.5, 0.5], ["In", "4i", 0, 0, 0.1642], ["In", "4j", 0.5, 0, 0.3241], ["Bi", "2c", 0.5, 0.5, 0]], "relaxed_in": "r²SCAN", "starting_structure": "a calculated one from the Alexandria database"}, "ground_state": {"method": "r²SCAN", "program": "our DFT code", "energy_above_hull_meV_per_atom": 52, "magnetic_order": "none"}, "notes_on_the_results": {"notes": ["Within 1.5 eV of the Fermi level the density of states, per eV and atom and averaged over about 0.1 eV, is highest (0.45) at +1.15 eV. Within 1.5 eV of the Fermi level it is lowest (0.34) at −1.40 eV."]}, "run_times": {"this_property": ["Our DFT code, r²SCAN single point with density of states (12 atoms, 9×9×9 k-mesh, 16×16×16 k-mesh for the density of states): 1.7 min on 16 vCPUs (Intel Xeon)."]}}